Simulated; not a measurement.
{"material": "amorphous Si₀.₉Al₀.₁O₁.₁₉N₀.₅₁ on GaN", "family": "amorphous insulators on GaN and silicon carbide", "design": {"channel": "GaN", "host": "Si", "guest": "Al", "share": 0.1, "nitrogen": 0.3}, "what": "one periodic stack of amorphous Si₀.₉Al₀.₁O₁.₁₉N₀.₅₁ and GaN(0001), with two interfaces", "formula": "Al5Ga120H18N147O62Si43", "method": "Quenched from the melt with the learned potential PET-MAD, and partly relaxed in r²SCAN with the channel's inner planes held. The barriers use this stack's line-up, HSE06 edges for the channel, and dielectric-dependent PBE0 edges for the vibrating glass. The channel is two mirrored halves, whose backs are capped with hydrogen and face each other across a gap.", "check_against_measurements": {"summary": "Barriers for holes were compared with 18 photoemission values from three groups, mostly of simple oxides on GaN. A change of insulator within one group's values was 0.63 eV off, against 1.03 eV for predicting no change, but among the metal oxides alone it was hardly better than predicting no change. Barriers for electrons failed the same check (1.6 eV off, no better than no change), and oxynitrides, the interface's own dipole and the other properties are unchecked.", "properties": {"barrier for holes": {"bar": "missed, with an error in a change of 0.63 eV, where 0.5 was allowed and predicting no change gives 1.03", "least_change_taken_as_resolved": "0.65 eV"}}, "failed": {"barrier for electrons": "an error in a change of 1.63 eV, against a bar of 0.50 and 1.60 for predicting no change"}}, "known_limit": "Against 12 measured cases on GaN and SiC, ten of this method's conduction edges were within about 0.8 eV, as often high as low. MgO's was about 3 eV too low, and that of an oxide of Al and Ti 1.5 eV too high. So a change in the barrier for electrons between insulators was no better than predicting none.", "caveats": ["By our own rule, a cell is partly crystallised if its cations' strongest Bragg peak is over half a perfect crystal's. Glassy ones have 0.15 to 0.4 of it, and some lie between.", "The hybrid's gaps of these glasses can miss those of real films by about 2 eV either way. Silica's is 9.9 eV against a measured 8.9 (Afanas'ev and Stesmans, 2000), and MgO's barriers on GaN are 2.3 eV for holes and 0.1 for electrons, against a measured 1.2 and 2.8 (Supardan and colleagues, 2019)."], "against_photoemission": "This very pair wasn't compared. In the check's SiO₂ on GaN, the barrier for holes is within 0.1 eV of the median of 2 series of measurements (whose values span 1.2 eV). Nitrogen moves the valence edge, and this design may miss by another amount.", "quench_ps": 13.8, "partly_crystallised": false, "strongest_bragg_peak_of_the_cations": 0.148, "barriers_ev": {"electrons": 3.1, "holes": 0.858}, "r2scan_gap_at_one_k_point_ev": 0.114, "largest_force_left_ev_angstrom": 0.111, "structure_from_learned_potential": {"lattice_angstrom": [[9.567, 5.524, 0.0], [-9.567, 5.524, 0.0], [0.0, 0.0, 46.553]], "sites_fractional": [["Ga", 0.0045, 0.5016, 0.6009], ["Ga", 0.1704, 0.8321, 0.6046], ["Ga", 0.0007, 0.9989, 0.597], ["Ga", 0.167, 0.3341, 0.6], ["Ga", 0.3398, 0.6555, 0.6067], ["Ga", 0.3331, 0.162, 0.5953], ["Ga", 0.5037, 0.4974, 0.6021], ["Ga", 0.6684, 0.8354, 0.6], ["Ga", 0.4941, 0.0046, 0.606], ["Ga", 0.6713, 0.3339, 0.6008], ["Ga", 0.8392, 0.6714, 0.6011], ["Ga", 0.8366, 0.1702, 0.5994], ["N", 0.1771, 0.6672, 0.5913], ["N", 0.3312, 0.9958, 0.5875], ["N", 0.1683, 0.1661, 0.5873], ["N", 0.3384, 0.4965, 0.5883], ["N", 0.4975, 0.8346, 0.5929], ["N", 0.5026, 0.331, 0.5891], ["N", 0.6661, 0.6647, 0.5893], ["N", 0.8322, 0.9998, 0.5869], ["N", 0.6635, 0.1641, 0.5895], ["N", 0.8342, 0.5024, 0.5885], ["N", 0.0071, 0.834, 0.5879], ["N", 0.0046, 0.337, 0.5861], ["Ga", 0.1688, 0.667, 0.5478], ["Ga", 0.3328, 0.9973, 0.5458], ["Ga", 0.1663, 0.1673, 0.5448], ["Ga", 0.3338, 0.5004, 0.5464], ["Ga", 0.4982, 0.8333, 0.5479], ["Ga", 0.5016, 0.3345, 0.5456], ["Ga", 0.6667, 0.6661, 0.5463], ["Ga", 0.8325, 0.0001, 0.5451], ["Ga", 0.6654, 0.1655, 0.5467], ["Ga", 0.834, 0.5005, 0.5462], ["Ga", 0.0018, 0.8327, 0.546], ["Ga", 0.0007, 0.3343, 0.5453], ["N", 0.0, 0.5, 0.5332], ["N", 0.1667, 0.8333, 0.5332], ["N", 0.0, 0.0, 0.5332], ["N", 0.1667, 0.3333, 0.5332], ["N", 0.3333, 0.6667, 0.5332], ["N", 0.3333, 0.1667, 0.5332], ["N", 0.5, 0.5, 0.5332], ["N", 0.6667, 0.8333, 0.5332], ["N", 0.5, 0.0, 0.5332], ["N", 0.6667, 0.3333, 0.5332], ["N", 0.8333, 0.6667, 0.5332], ["N", 0.8333, 0.1667, 0.5332], ["Ga", 0.0, 0.5, 0.4911], ["Ga", 0.1667, 0.8333, 0.4911], ["Ga", 0.0, 0.0, 0.4911], ["Ga", 0.1667, 0.3333, 0.4911], ["Ga", 0.3333, 0.6667, 0.4911], ["Ga", 0.3333, 0.1667, 0.4911], ["Ga", 0.5, 0.5, 0.4911], ["Ga", 0.6667, 0.8333, 0.4911], ["Ga", 0.5, 0.0, 0.4911], ["Ga", 0.6667, 0.3333, 0.4911], ["Ga", 0.8333, 0.6667, 0.4911], ["Ga", 0.8333, 0.1667, 0.4911], ["N", 0.1667, 0.6667, 0.4774], ["N", 0.3333, 1.0, 0.4774], ["N", 0.1667, 0.1667, 0.4774], ["N", 0.3333, 0.5, 0.4774], ["N", 0.5, 0.8333, 0.4774], ["N", 0.5, 0.3333, 0.4774], ["N", 0.6667, 0.6667, 0.4774], ["N", 0.8333, 1.0, 0.4774], ["N", 0.6667, 0.1667, 0.4774], ["N", 0.8333, 0.5, 0.4774], ["N", 0.0, 0.8333, 0.4774], ["N", 1.0, 0.3333, 0.4774], ["Ga", 0.1667, 0.6667, 0.4353], ["Ga", 0.3333, 1.0, 0.4353], ["Ga", 0.1667, 0.1667, 0.4353], ["Ga", 0.3333, 0.5, 0.4353], ["Ga", 0.5, 0.8333, 0.4353], ["Ga", 0.5, 0.3333, 0.4353], ["Ga", 0.6667, 0.6667, 0.4353], ["Ga", 0.8333, 1.0, 0.4353], ["Ga", 0.6667, 0.1667, 0.4353], ["Ga", 0.8333, 0.5, 0.4353], ["Ga", 0.0, 0.8333, 0.4353], ["Ga", 1.0, 0.3333, 0.4353], ["N", 0.0, 0.5, 0.4216], ["N", 0.1667, 0.8333, 0.4216], ["N", 0.0, 0.0, 0.4216], ["N", 0.1667, 0.3333, 0.4216], ["N", 0.3333, 0.6667, 0.4216], ["N", 0.3333, 0.1667, 0.4216], ["N", 0.5, 0.5, 0.4216], ["N", 0.6667, 0.8333, 0.4216], ["N", 0.5, 0.0, 0.4216], ["N", 0.6667, 0.3333, 0.4216], ["N", 0.8333, 0.6667, 0.4216], ["N", 0.8333, 0.1667, 0.4216], ["Ga", 0.0, 0.5, 0.3795], ["Ga", 0.1667, 0.8333, 0.3795], ["Ga", 0.0, 0.0, 0.3795], ["Ga", 0.1667, 0.3333, 0.3795], ["Ga", 0.3333, 0.6667, 0.3795], ["Ga", 0.3333, 0.1667, 0.3795], ["Ga", 0.5, 0.5, 0.3795], ["Ga", 0.6667, 0.8333, 0.3795], ["Ga", 0.5, 0.0, 0.3795], ["Ga", 0.6667, 0.3333, 0.3795], ["Ga", 0.8333, 0.6667, 0.3795], ["Ga", 0.8333, 0.1667, 0.3795], ["N", 0.1667, 0.6667, 0.3658], ["N", 0.3333, 1.0, 0.3658], ["N", 0.1667, 0.1667, 0.3658], ["N", 0.3333, 0.5, 0.3658], ["N", 0.5, 0.8333, 0.3658], ["N", 0.5, 0.3333, 0.3658], ["N", 0.6667, 0.6667, 0.3658], ["N", 0.8333, 1.0, 0.3658], ["N", 0.6667, 0.1667, 0.3658], ["N", 0.8333, 0.5, 0.3658], ["N", 0.0, 0.8333, 0.3658], ["N", 1.0, 0.3333, 0.3658], ["H", 0.3333, 1.0, 0.3439], ["H", 0.1667, 0.1667, 0.3439], ["H", 0.3333, 0.5, 0.3439], ["H", 0.5, 0.8333, 0.3439], ["H", 0.6667, 0.6667, 0.3439], ["H", 0.6667, 0.1667, 0.3439], ["H", 0.8333, 0.5, 0.3439], ["H", 0.0, 0.8333, 0.3439], ["H", 1.0, 0.3333, 0.3439], ["Ga", 0.9992, 0.513, 0.9984], ["Ga", 0.165, 0.8399, 0.9931], ["Ga", 0.9979, 0.0126, 0.001], ["Ga", 0.1696, 0.3417, 0.0057], ["Ga", 0.3312, 0.6704, 0.003], ["Ga", 0.3166, 0.1645, 0.9946], ["Ga", 0.5008, 0.5006, 0.0034], ["Ga", 0.6602, 0.8303, 0.0037], ["Ga", 0.5044, 0.0001, 0.9988], ["Ga", 0.6663, 0.3343, 0.0012], ["Ga", 0.8311, 0.6671, 0.002], ["Ga", 0.8439, 0.1674, 0.0011], ["N", 0.1656, 0.6768, 0.0129], ["N", 0.3342, 0.0055, 0.0091], ["N", 0.166, 0.1715, 0.0156], ["N", 0.3373, 0.5052, 0.0162], ["N", 0.4979, 0.8353, 0.0161], ["N", 0.49, 0.3275, 0.0119], ["N", 0.6633, 0.6663, 0.0158], ["N", 0.8257, 0.9954, 0.0153], ["N", 0.6726, 0.167, 0.0125], ["N", 0.8315, 0.5015, 0.0148], ["N", 0.0003, 0.8416, 0.0113], ["N", 0.0003, 0.3438, 0.0129], ["Ga", 0.1658, 0.6688, 0.0551], ["Ga", 0.3327, 0.0003, 0.0536], ["Ga", 0.1678, 0.1664, 0.0568], ["Ga", 0.3347, 0.5016, 0.0576], ["Ga", 0.4997, 0.8339, 0.057], ["Ga", 0.4974, 0.331, 0.0553], ["Ga", 0.6666, 0.6666, 0.0573], ["Ga", 0.8327, 0.9994, 0.057], ["Ga", 0.6669, 0.1658, 0.0554], ["Ga", 0.8335, 0.4999, 0.0562], ["Ga", 0.0016, 0.8348, 0.0547], ["Ga", 0.999, 0.3354, 0.0561], ["N", 0.0, 0.5, 0.0695], ["N", 0.1667, 0.8333, 0.0695], ["N", 0.0, 0.0, 0.0695], ["N", 0.1667, 0.3333, 0.0695], ["N", 0.3333, 0.6667, 0.0695], ["N", 0.3333, 0.1667, 0.0695], ["N", 0.5, 0.5, 0.0695], ["N", 0.6667, 0.8333, 0.0695], ["N", 0.5, 0.0, 0.0695], ["N", 0.6667, 0.3333, 0.0695], ["N", 0.8333, 0.6667, 0.0695], ["N", 0.8333, 0.1667, 0.0695], ["Ga", 0.0, 0.5, 0.1116], ["Ga", 0.1667, 0.8333, 0.1116], ["Ga", 0.0, 0.0, 0.1116], ["Ga", 0.1667, 0.3333, 0.1116], ["Ga", 0.3333, 0.6667, 0.1116], ["Ga", 0.3333, 0.1667, 0.1116], ["Ga", 0.5, 0.5, 0.1116], ["Ga", 0.6667, 0.8333, 0.1116], ["Ga", 0.5, 0.0, 0.1116], ["Ga", 0.6667, 0.3333, 0.1116], ["Ga", 0.8333, 0.6667, 0.1116], ["Ga", 0.8333, 0.1667, 0.1116], ["N", 0.1667, 0.6667, 0.1253], ["N", 0.3333, 1.0, 0.1253], ["N", 0.1667, 0.1667, 0.1253], ["N", 0.3333, 0.5, 0.1253], ["N", 0.5, 0.8333, 0.1253], ["N", 0.5, 0.3333, 0.1253], ["N", 0.6667, 0.6667, 0.1253], ["N", 0.8333, 1.0, 0.1253], ["N", 0.6667, 0.1667, 0.1253], ["N", 0.8333, 0.5, 0.1253], ["N", 0.0, 0.8333, 0.1253], ["N", 1.0, 0.3333, 0.1253], ["Ga", 0.1667, 0.6667, 0.1674], ["Ga", 0.3333, 1.0, 0.1674], ["Ga", 0.1667, 0.1667, 0.1674], ["Ga", 0.3333, 0.5, 0.1674], ["Ga", 0.5, 0.8333, 0.1674], ["Ga", 0.5, 0.3333, 0.1674], ["Ga", 0.6667, 0.6667, 0.1674], ["Ga", 0.8333, 1.0, 0.1674], ["Ga", 0.6667, 0.1667, 0.1674], ["Ga", 0.8333, 0.5, 0.1674], ["Ga", 0.0, 0.8333, 0.1674], ["Ga", 1.0, 0.3333, 0.1674], ["N", 0.0, 0.5, 0.1811], ["N", 0.1667, 0.8333, 0.1811], ["N", 0.0, 0.0, 0.1811], ["N", 0.1667, 0.3333, 0.1811], ["N", 0.3333, 0.6667, 0.1811], ["N", 0.3333, 0.1667, 0.1811], ["N", 0.5, 0.5, 0.1811], ["N", 0.6667, 0.8333, 0.1811], ["N", 0.5, 0.0, 0.1811], ["N", 0.6667, 0.3333, 0.1811], ["N", 0.8333, 0.6667, 0.1811], ["N", 0.8333, 0.1667, 0.1811], ["Ga", 0.0, 0.5, 0.2232], ["Ga", 0.1667, 0.8333, 0.2232], ["Ga", 0.0, 0.0, 0.2232], ["Ga", 0.1667, 0.3333, 0.2232], ["Ga", 0.3333, 0.6667, 0.2232], ["Ga", 0.3333, 0.1667, 0.2232], ["Ga", 0.5, 0.5, 0.2232], ["Ga", 0.6667, 0.8333, 0.2232], ["Ga", 0.5, 0.0, 0.2232], ["Ga", 0.6667, 0.3333, 0.2232], ["Ga", 0.8333, 0.6667, 0.2232], ["Ga", 0.8333, 0.1667, 0.2232], ["N", 0.1667, 0.6667, 0.2369], ["N", 0.3333, 1.0, 0.2369], ["N", 0.1667, 0.1667, 0.2369], ["N", 0.3333, 0.5, 0.2369], ["N", 0.5, 0.8333, 0.2369], ["N", 0.5, 0.3333, 0.2369], ["N", 0.6667, 0.6667, 0.2369], ["N", 0.8333, 1.0, 0.2369], ["N", 0.6667, 0.1667, 0.2369], ["N", 0.8333, 0.5, 0.2369], ["N", 0.0, 0.8333, 0.2369], ["N", 1.0, 0.3333, 0.2369], ["H", 0.3333, 1.0, 0.2588], ["H", 0.1667, 0.1667, 0.2588], ["H", 0.3333, 0.5, 0.2588], ["H", 0.5, 0.8333, 0.2588], ["H", 0.6667, 0.6667, 0.2588], ["H", 0.6667, 0.1667, 0.2588], ["H", 0.8333, 0.5, 0.2588], ["H", 0.0, 0.8333, 0.2588], ["H", 1.0, 0.3333, 0.2588], ["N", 0.7492, 0.5631, 0.8642], ["N", 0.7201, 0.7726, 0.8299], ["Si", 0.4327, 0.0421, 0.9014], ["N", 0.7242, 0.5544, 0.7948], ["Si", 0.6415, 0.3891, 0.874], ["Al", 0.7883, 0.6481, 0.8291], ["O", 0.3702, 0.8969, 0.9184], ["O", 0.976, 0.4899, 0.6397], ["N", 0.2097, 0.1288, 0.9561], ["O", 0.0127, 0.9538, 0.9214], ["Si", 0.5378, 0.7389, 0.6627], ["Si", 0.5032, 0.8092, 0.9494], ["Si", 0.7381, 0.5425, 0.7244], ["O", 0.3238, 0.3519, 0.688], ["O", 0.5029, 0.5268, 0.955], ["Si", 0.6367, 0.7567, 0.7217], ["O", 0.3043, 0.4834, 0.9161], ["Si", 0.0691, 0.677, 0.9364], ["Si", 0.1637, 0.9534, 0.8228], ["Si", 0.2359, 0.4732, 0.8375], ["N", 0.2807, 0.8974, 0.819], ["Si", 0.8618, 0.1664, 0.9142], ["O", 0.5438, 0.9584, 0.9626], ["Si", 0.8509, 0.8512, 0.6524], ["Si", 0.1295, 0.1557, 0.8175], ["Si", 0.6768, 0.1479, 0.8614], ["O", 0.8822, 0.9274, 0.8742], ["Si", 0.1839, 0.5376, 0.7308], ["N", 0.7554, 0.9355, 0.7245], ["O", 0.9587, 0.0632, 0.8253], ["O", 0.3481, 0.9804, 0.7576], ["N", 0.1568, 0.043, 0.7937], ["Si", 0.3458, 0.5173, 0.9491], ["Si", 0.6687, 0.6652, 0.9474], ["O", 0.9962, 0.5574, 0.9607], ["O", 0.8892, 0.8741, 0.6857], ["O", 0.9795, 0.8318, 0.831], ["O", 0.7035, 0.5106, 0.6897], ["Si", 0.8576, 0.8978, 0.9081], ["O", 0.1792, 0.6428, 0.9195], ["N", 0.3622, 0.5978, 0.734], ["O", 0.1594, 0.4396, 0.869], ["O", 0.9662, 0.0128, 0.6379], ["Si", 0.3026, 0.1749, 0.8745], ["N", 0.7918, 0.1392, 0.7748], ["O", 0.153, 0.6631, 0.7233], ["Si", 0.6035, 0.5767, 0.7746], ["Si", 0.0515, 0.7045, 0.7414], ["Al", 0.4844, 0.9153, 0.7058], ["O", 0.5086, 0.8594, 0.6721], ["O", 0.802, 0.161, 0.8822], ["O", 0.051, 0.6678, 0.7758], ["O", 0.1148, 0.8688, 0.7345], ["Si", 0.7439, 0.0746, 0.741], ["Si", 0.6446, 0.3908, 0.7782], ["N", 0.8714, 0.2057, 0.6388], ["Si", 0.1468, 0.5964, 0.7866], ["O", 0.716, 0.1177, 0.8297], ["Si", 0.6042, 0.3912, 0.6673], ["N", 0.3121, 0.7347, 0.7793], ["N", 0.9753, 0.1503, 0.686], ["O", 0.7011, 0.3486, 0.6452], ["Al", 0.3978, 0.8776, 0.8473], ["N", 0.0988, 0.4632, 0.7622], ["O", 0.6507, 0.3295, 0.9633], ["O", 0.5018, 0.2623, 0.6874], ["O", 0.9727, 0.132, 0.9715], ["O", 0.9022, 0.2194, 0.7314], ["Si", 0.1075, 0.2065, 0.9497], ["N", 0.4003, 0.5989, 0.6452], ["O", 0.2584, 0.0966, 0.6674], ["O", 0.8099, 0.2543, 0.9341], ["N", 0.3622, 0.6636, 0.9639], ["O", 0.642, 0.2613, 0.7937], ["O", 0.691, 0.8268, 0.6422], ["O", 0.6448, 0.7941, 0.9609], ["N", 0.0449, 0.2484, 0.9187], ["O", 0.7009, 0.4067, 0.7444], ["Si", 0.1798, 0.3625, 0.8965], ["N", 0.3415, 0.9477, 0.6973], ["O", 0.5283, 0.9905, 0.7886], ["Si", 0.8572, 0.3444, 0.6522], ["O", 0.8029, 0.9997, 0.9214], ["O", 0.1235, 0.4225, 0.7049], ["O", 0.2904, 0.1385, 0.7248], ["N", 0.1457, 0.8438, 0.9515], ["N", 0.2843, 0.0573, 0.9015], ["O", 0.191, 0.8536, 0.6435], ["N", 0.5303, 0.6701, 0.7869], ["Al", 0.9799, 0.2733, 0.7682], ["O", 0.0266, 0.0391, 0.7312], ["Si", 0.8782, 0.9091, 0.84], ["N", 0.6641, 0.6363, 0.7393], ["Si", 0.2772, 0.9792, 0.7275], ["O", 0.5014, 0.4024, 0.7719], ["O", 0.5557, 0.1627, 0.9196], ["O", 0.4779, 0.7566, 0.9158], ["Si", 0.9712, 0.2887, 0.7009], ["N", 0.7001, 0.4291, 0.9095], ["O", 0.9045, 0.6343, 0.7255], ["Si", 0.313, 0.9793, 0.662], ["O", 0.7059, 0.3055, 0.8579], ["O", 0.4541, 0.0528, 0.6416], ["N", 0.1724, 0.3115, 0.6407], ["O", 0.4073, 0.5706, 0.8373], ["O", 0.1527, 0.5376, 0.8183], ["O", 0.6022, 0.6931, 0.6888], ["N", 0.5047, 0.0353, 0.8692], ["Si", 0.3337, 0.4236, 0.6564], ["Si", 0.4243, 0.6935, 0.7652], ["Si", 0.0048, 0.1775, 0.6506], ["Si", 0.5462, 0.7167, 0.8244], ["Si", 0.6702, 0.1287, 0.7978], ["O", 0.1993, 0.3226, 0.8243], ["O", 0.51, 0.8354, 0.83], ["O", 0.8586, 0.7241, 0.6391], ["Si", 0.1694, 0.9905, 0.9322], ["O", 0.2171, 0.3701, 0.9646], ["O", 0.4976, 0.4245, 0.6454], ["O", 0.4717, 0.2921, 0.8696], ["O", 0.2436, 0.2719, 0.8853], ["O", 0.8663, 0.3348, 0.6866], ["Si", 0.9147, 0.0009, 0.7074], ["N", 0.2055, 0.0935, 0.8449], ["O", 0.7761, 0.6396, 0.9648], ["Si", 0.8003, 0.6035, 0.9002], ["O", 0.0934, 0.2165, 0.7768], ["N", 0.4818, 0.7617, 0.7304], ["O", 0.6099, 0.061, 0.725], ["O", 0.3063, 0.7392, 0.8707], ["Al", 0.1296, 0.0985, 0.7604], ["Si", 0.6873, 0.3011, 0.9323], ["Si", 0.3601, 0.906, 0.7872], ["O", 0.9614, 0.6662, 0.9105], ["Si", 0.3378, 0.2123, 0.6927], ["Si", 0.3275, 0.7466, 0.9043], ["N", 0.7442, 0.7187, 0.9142]]}, "structure_after_r2scan": {"lattice_angstrom": [[9.567, 5.524, 0.0], [-9.567, 5.524, 0.0], [0.0, 0.0, 46.553]], "sites_fractional": [["Ga", 0.0023, 0.4999, 0.6019], ["Ga", 0.1724, 0.836, 0.6049], ["Ga", 0.003, 0.9998, 0.5968], ["Ga", 0.1667, 0.3314, 0.6012], ["Ga", 0.3353, 0.6583, 0.6033], ["Ga", 0.3306, 0.1663, 0.6061], ["Ga", 0.4979, 0.5065, 0.6038], ["Ga", 0.6699, 0.836, 0.6008], ["Ga", 0.4918, 0.004, 0.6067], ["Ga", 0.666, 0.334, 0.6017], ["Ga", 0.8373, 0.6687, 0.601], ["Ga", 0.8367, 0.1695, 0.6001], ["N", 0.1716, 0.6671, 0.5908], ["N", 0.3326, 0.9997, 0.5886], ["N", 0.1658, 0.1666, 0.587], ["N", 0.3319, 0.497, 0.5875], ["N", 0.4991, 0.8347, 0.5928], ["N", 0.5031, 0.3404, 0.5902], ["N", 0.6666, 0.6676, 0.5892], ["N", 0.8319, 0.9995, 0.5873], ["N", 0.6634, 0.165, 0.5903], ["N", 0.8335, 0.5003, 0.5891], ["N", 0.0058, 0.8329, 0.588], ["N", 0.0039, 0.3367, 0.5869], ["Ga", 0.1677, 0.6675, 0.5477], ["Ga", 0.3329, 0.0002, 0.5475], ["Ga", 0.1683, 0.1677, 0.5459], ["Ga", 0.3329, 0.4992, 0.5461], ["Ga", 0.4989, 0.8345, 0.5478], ["Ga", 0.4996, 0.3339, 0.5476], ["Ga", 0.6658, 0.6653, 0.5467], ["Ga", 0.8329, 0.0003, 0.5456], ["Ga", 0.6648, 0.1657, 0.5473], ["Ga", 0.833, 0.4994, 0.5467], ["Ga", 0.0021, 0.8329, 0.5462], ["Ga", 0.0015, 0.3343, 0.546], ["N", 0.0, 0.5, 0.5332], ["N", 0.1667, 0.8333, 0.5332], ["N", 0.0, 0.0, 0.5332], ["N", 0.1667, 0.3333, 0.5332], ["N", 0.3333, 0.6667, 0.5332], ["N", 0.3333, 0.1667, 0.5332], ["N", 0.5, 0.5, 0.5332], ["N", 0.6667, 0.8333, 0.5332], ["N", 0.5, 0.0, 0.5332], ["N", 0.6667, 0.3333, 0.5332], ["N", 0.8333, 0.6667, 0.5332], ["N", 0.8333, 0.1667, 0.5332], ["Ga", 0.0, 0.5, 0.4911], ["Ga", 0.1667, 0.8333, 0.4911], ["Ga", 0.0, 0.0, 0.4911], ["Ga", 0.1667, 0.3333, 0.4911], ["Ga", 0.3333, 0.6667, 0.4911], ["Ga", 0.3333, 0.1667, 0.4911], ["Ga", 0.5, 0.5, 0.4911], ["Ga", 0.6667, 0.8333, 0.4911], ["Ga", 0.5, 0.0, 0.4911], ["Ga", 0.6667, 0.3333, 0.4911], ["Ga", 0.8333, 0.6667, 0.4911], ["Ga", 0.8333, 0.1667, 0.4911], ["N", 0.1667, 0.6667, 0.4774], ["N", 0.3333, 1.0, 0.4774], ["N", 0.1667, 0.1667, 0.4774], ["N", 0.3333, 0.5, 0.4774], ["N", 0.5, 0.8333, 0.4774], ["N", 0.5, 0.3333, 0.4774], ["N", 0.6667, 0.6667, 0.4774], ["N", 0.8333, 1.0, 0.4774], ["N", 0.6667, 0.1667, 0.4774], ["N", 0.8333, 0.5, 0.4774], ["N", 0.0, 0.8333, 0.4774], ["N", 1.0, 0.3333, 0.4774], ["Ga", 0.1667, 0.6667, 0.4353], ["Ga", 0.3333, 1.0, 0.4353], ["Ga", 0.1667, 0.1667, 0.4353], ["Ga", 0.3333, 0.5, 0.4353], ["Ga", 0.5, 0.8333, 0.4353], ["Ga", 0.5, 0.3333, 0.4353], ["Ga", 0.6667, 0.6667, 0.4353], ["Ga", 0.8333, 1.0, 0.4353], ["Ga", 0.6667, 0.1667, 0.4353], ["Ga", 0.8333, 0.5, 0.4353], ["Ga", 0.0, 0.8333, 0.4353], ["Ga", 1.0, 0.3333, 0.4353], ["N", 0.0, 0.5, 0.4216], ["N", 0.1667, 0.8333, 0.4216], ["N", 0.0, 0.0, 0.4216], ["N", 0.1667, 0.3333, 0.4216], ["N", 0.3333, 0.6667, 0.4216], ["N", 0.3333, 0.1667, 0.4216], ["N", 0.5, 0.5, 0.4216], ["N", 0.6667, 0.8333, 0.4216], ["N", 0.5, 0.0, 0.4216], ["N", 0.6667, 0.3333, 0.4216], ["N", 0.8333, 0.6667, 0.4216], ["N", 0.8333, 0.1667, 0.4216], ["Ga", 0.0, 0.5, 0.3795], ["Ga", 0.1667, 0.8333, 0.3795], ["Ga", 0.0, 0.0, 0.3795], ["Ga", 0.1667, 0.3333, 0.3795], ["Ga", 0.3333, 0.6667, 0.3795], ["Ga", 0.3333, 0.1667, 0.3795], ["Ga", 0.5, 0.5, 0.3795], ["Ga", 0.6667, 0.8333, 0.3795], ["Ga", 0.5, 0.0, 0.3795], ["Ga", 0.6667, 0.3333, 0.3795], ["Ga", 0.8333, 0.6667, 0.3795], ["Ga", 0.8333, 0.1667, 0.3795], ["N", 0.1667, 0.6667, 0.3658], ["N", 0.3333, 1.0, 0.3658], ["N", 0.1667, 0.1667, 0.3658], ["N", 0.3333, 0.5, 0.3658], ["N", 0.5, 0.8333, 0.3658], ["N", 0.5, 0.3333, 0.3658], ["N", 0.6667, 0.6667, 0.3658], ["N", 0.8333, 1.0, 0.3658], ["N", 0.6667, 0.1667, 0.3658], ["N", 0.8333, 0.5, 0.3658], ["N", 0.0, 0.8333, 0.3658], ["N", 1.0, 0.3333, 0.3658], ["H", 0.3333, 1.0, 0.3439], ["H", 0.1667, 0.1667, 0.3439], ["H", 0.3333, 0.5, 0.3439], ["H", 0.5, 0.8333, 0.3439], ["H", 0.6667, 0.6667, 0.3439], ["H", 0.6667, 0.1667, 0.3439], ["H", 0.8333, 0.5, 0.3439], ["H", 0.0, 0.8333, 0.3439], ["H", 1.0, 0.3333, 0.3439], ["Ga", 0.9991, 0.5104, 0.9988], ["Ga", 0.1656, 0.8369, 0.9935], ["Ga", 0.9992, 0.0112, 0.001], ["Ga", 0.1698, 0.3386, 0.0053], ["Ga", 0.3319, 0.6678, 0.0029], ["Ga", 0.318, 0.1619, 0.9947], ["Ga", 0.5017, 0.4997, 0.0026], ["Ga", 0.6609, 0.8292, 0.0033], ["Ga", 0.5058, 0.9978, 0.999], ["Ga", 0.6671, 0.3332, 0.0017], ["Ga", 0.8318, 0.6659, 0.0024], ["Ga", 0.8433, 0.1658, 0.0006], ["N", 0.1663, 0.6745, 0.0132], ["N", 0.3355, 0.0031, 0.0095], ["N", 0.1675, 0.17, 0.0158], ["N", 0.3373, 0.5025, 0.0162], ["N", 0.4985, 0.8328, 0.0163], ["N", 0.4913, 0.3271, 0.0121], ["N", 0.6635, 0.6653, 0.0158], ["N", 0.8262, 0.9946, 0.0152], ["N", 0.673, 0.1653, 0.0129], ["N", 0.8323, 0.5004, 0.0152], ["N", 0.0013, 0.8403, 0.0116], ["N", 0.0008, 0.3413, 0.0129], ["Ga", 0.1661, 0.6687, 0.0551], ["Ga", 0.3329, 0.0002, 0.0535], ["Ga", 0.1679, 0.1664, 0.0568], ["Ga", 0.3348, 0.5013, 0.0574], ["Ga", 0.4998, 0.8337, 0.057], ["Ga", 0.4972, 0.3311, 0.0551], ["Ga", 0.6663, 0.6664, 0.0571], ["Ga", 0.8325, 0.9993, 0.0568], ["Ga", 0.6671, 0.1655, 0.0554], ["Ga", 0.8336, 0.4999, 0.0563], ["Ga", 0.0016, 0.8348, 0.0547], ["Ga", 0.999, 0.3351, 0.0559], ["N", 0.0, 0.5, 0.0695], ["N", 0.1667, 0.8333, 0.0695], ["N", 0.0, 0.0, 0.0695], ["N", 0.1667, 0.3333, 0.0695], ["N", 0.3333, 0.6667, 0.0695], ["N", 0.3333, 0.1667, 0.0695], ["N", 0.5, 0.5, 0.0695], ["N", 0.6667, 0.8333, 0.0695], ["N", 0.5, 0.0, 0.0695], ["N", 0.6667, 0.3333, 0.0695], ["N", 0.8333, 0.6667, 0.0695], ["N", 0.8333, 0.1667, 0.0695], ["Ga", 0.0, 0.5, 0.1116], ["Ga", 0.1667, 0.8333, 0.1116], ["Ga", 0.0, 0.0, 0.1116], ["Ga", 0.1667, 0.3333, 0.1116], ["Ga", 0.3333, 0.6667, 0.1116], ["Ga", 0.3333, 0.1667, 0.1116], ["Ga", 0.5, 0.5, 0.1116], ["Ga", 0.6667, 0.8333, 0.1116], ["Ga", 0.5, 0.0, 0.1116], ["Ga", 0.6667, 0.3333, 0.1116], ["Ga", 0.8333, 0.6667, 0.1116], ["Ga", 0.8333, 0.1667, 0.1116], ["N", 0.1667, 0.6667, 0.1253], ["N", 0.3333, 1.0, 0.1253], ["N", 0.1667, 0.1667, 0.1253], ["N", 0.3333, 0.5, 0.1253], ["N", 0.5, 0.8333, 0.1253], ["N", 0.5, 0.3333, 0.1253], ["N", 0.6667, 0.6667, 0.1253], ["N", 0.8333, 1.0, 0.1253], ["N", 0.6667, 0.1667, 0.1253], ["N", 0.8333, 0.5, 0.1253], ["N", 0.0, 0.8333, 0.1253], ["N", 1.0, 0.3333, 0.1253], ["Ga", 0.1667, 0.6667, 0.1674], ["Ga", 0.3333, 1.0, 0.1674], ["Ga", 0.1667, 0.1667, 0.1674], ["Ga", 0.3333, 0.5, 0.1674], ["Ga", 0.5, 0.8333, 0.1674], ["Ga", 0.5, 0.3333, 0.1674], ["Ga", 0.6667, 0.6667, 0.1674], ["Ga", 0.8333, 1.0, 0.1674], ["Ga", 0.6667, 0.1667, 0.1674], ["Ga", 0.8333, 0.5, 0.1674], ["Ga", 0.0, 0.8333, 0.1674], ["Ga", 1.0, 0.3333, 0.1674], ["N", 0.0, 0.5, 0.1811], ["N", 0.1667, 0.8333, 0.1811], ["N", 0.0, 0.0, 0.1811], ["N", 0.1667, 0.3333, 0.1811], ["N", 0.3333, 0.6667, 0.1811], ["N", 0.3333, 0.1667, 0.1811], ["N", 0.5, 0.5, 0.1811], ["N", 0.6667, 0.8333, 0.1811], ["N", 0.5, 0.0, 0.1811], ["N", 0.6667, 0.3333, 0.1811], ["N", 0.8333, 0.6667, 0.1811], ["N", 0.8333, 0.1667, 0.1811], ["Ga", 0.0, 0.5, 0.2232], ["Ga", 0.1667, 0.8333, 0.2232], ["Ga", 0.0, 0.0, 0.2232], ["Ga", 0.1667, 0.3333, 0.2232], ["Ga", 0.3333, 0.6667, 0.2232], ["Ga", 0.3333, 0.1667, 0.2232], ["Ga", 0.5, 0.5, 0.2232], ["Ga", 0.6667, 0.8333, 0.2232], ["Ga", 0.5, 0.0, 0.2232], ["Ga", 0.6667, 0.3333, 0.2232], ["Ga", 0.8333, 0.6667, 0.2232], ["Ga", 0.8333, 0.1667, 0.2232], ["N", 0.1667, 0.6667, 0.2369], ["N", 0.3333, 1.0, 0.2369], ["N", 0.1667, 0.1667, 0.2369], ["N", 0.3333, 0.5, 0.2369], ["N", 0.5, 0.8333, 0.2369], ["N", 0.5, 0.3333, 0.2369], ["N", 0.6667, 0.6667, 0.2369], ["N", 0.8333, 1.0, 0.2369], ["N", 0.6667, 0.1667, 0.2369], ["N", 0.8333, 0.5, 0.2369], ["N", 0.0, 0.8333, 0.2369], ["N", 1.0, 0.3333, 0.2369], ["H", 0.3333, 1.0, 0.2588], ["H", 0.1667, 0.1667, 0.2588], ["H", 0.3333, 0.5, 0.2588], ["H", 0.5, 0.8333, 0.2588], ["H", 0.6667, 0.6667, 0.2588], ["H", 0.6667, 0.1667, 0.2588], ["H", 0.8333, 0.5, 0.2588], ["H", 0.0, 0.8333, 0.2588], ["H", 1.0, 0.3333, 0.2588], ["N", 0.7535, 0.5533, 0.8651], ["N", 0.7262, 0.7601, 0.8313], ["Si", 0.4368, 0.0326, 0.9026], ["N", 0.728, 0.5359, 0.797], ["Si", 0.6447, 0.38, 0.8745], ["Al", 0.7974, 0.6384, 0.83], ["O", 0.3776, 0.8885, 0.9206], ["O", 0.976, 0.4797, 0.6406], ["N", 0.2128, 0.1226, 0.9567], ["O", 0.0161, 0.95, 0.9227], ["Si", 0.5469, 0.7114, 0.6632], ["Si", 0.5069, 0.8064, 0.9492], ["Si", 0.7415, 0.5207, 0.7269], ["O", 0.3213, 0.3232, 0.6901], ["O", 0.5065, 0.5236, 0.9557], ["Si", 0.6444, 0.7375, 0.723], ["O", 0.3082, 0.475, 0.9161], ["Si", 0.0708, 0.6708, 0.9369], ["Si", 0.1719, 0.9417, 0.8233], ["Si", 0.2403, 0.4568, 0.838], ["N", 0.2883, 0.8839, 0.8203], ["Si", 0.8652, 0.1597, 0.9151], ["O", 0.5523, 0.9548, 0.9637], ["Si", 0.8574, 0.8416, 0.6527], ["Si", 0.1329, 0.1417, 0.8154], ["Si", 0.6806, 0.1383, 0.8621], ["O", 0.8915, 0.9226, 0.8746], ["Si", 0.189, 0.5172, 0.7326], ["N", 0.7642, 0.9162, 0.7262], ["O", 0.9636, 0.0503, 0.825], ["O", 0.3545, 0.9573, 0.759], ["N", 0.1637, 0.0258, 0.7938], ["Si", 0.3494, 0.5136, 0.9489], ["Si", 0.6726, 0.6621, 0.9472], ["O", 0.9953, 0.5514, 0.9612], ["O", 0.8982, 0.862, 0.6859], ["O", 0.9847, 0.819, 0.8321], ["O", 0.7083, 0.4834, 0.6929], ["Si", 0.8626, 0.8923, 0.9082], ["O", 0.1818, 0.6352, 0.921], ["N", 0.3678, 0.5776, 0.736], ["O", 0.1625, 0.4257, 0.8693], ["O", 0.9682, 0.0023, 0.6383], ["Si", 0.305, 0.1624, 0.8746], ["N", 0.7956, 0.1197, 0.7759], ["O", 0.1574, 0.643, 0.7257], ["Si", 0.608, 0.5588, 0.7767], ["Si", 0.0553, 0.6844, 0.7434], ["Al", 0.4858, 0.8881, 0.7064], ["O", 0.4957, 0.8147, 0.6737], ["O", 0.807, 0.1573, 0.8834], ["O", 0.0543, 0.6464, 0.7778], ["O", 0.118, 0.8494, 0.7371], ["Si", 0.7483, 0.0545, 0.7419], ["Si", 0.6469, 0.3716, 0.7807], ["N", 0.8763, 0.1963, 0.6396], ["Si", 0.1511, 0.5765, 0.788], ["O", 0.7203, 0.1035, 0.8311], ["Si", 0.6063, 0.3604, 0.6714], ["N", 0.3169, 0.7143, 0.7813], ["N", 0.9746, 0.134, 0.6865], ["O", 0.703, 0.3271, 0.6479], ["Al", 0.4034, 0.8663, 0.8485], ["N", 0.1054, 0.4423, 0.7641], ["O", 0.6549, 0.3251, 0.9641], ["O", 0.5051, 0.2346, 0.6927], ["O", 0.979, 0.1312, 0.972], ["O", 0.9057, 0.2015, 0.7324], ["Si", 0.1123, 0.2014, 0.9497], ["N", 0.4268, 0.5675, 0.6434], ["O", 0.2578, 0.0692, 0.6721], ["O", 0.8103, 0.2428, 0.936], ["N", 0.3671, 0.6601, 0.9641], ["O", 0.6416, 0.2396, 0.7958], ["O", 0.6967, 0.8177, 0.6434], ["O", 0.6484, 0.7902, 0.961], ["N", 0.0478, 0.2436, 0.9195], ["O", 0.7046, 0.3861, 0.7473], ["Si", 0.1836, 0.3511, 0.8968], ["N", 0.3422, 0.9208, 0.6991], ["O", 0.5346, 0.9679, 0.7902], ["Si", 0.8615, 0.3331, 0.6535], ["O", 0.8067, 0.9928, 0.922], ["O", 0.1283, 0.4032, 0.7068], ["O", 0.2941, 0.1159, 0.7289], ["N", 0.1477, 0.8375, 0.9523], ["N", 0.287, 0.0449, 0.9021], ["O", 0.1917, 0.837, 0.6441], ["N", 0.5359, 0.6534, 0.789], ["Al", 0.9846, 0.252, 0.7692], ["O", 0.0366, 0.0313, 0.7312], ["Si", 0.885, 0.8981, 0.8402], ["N", 0.6678, 0.6159, 0.7414], ["Si", 0.2812, 0.9542, 0.7293], ["O", 0.5041, 0.384, 0.7746], ["O", 0.5555, 0.1541, 0.9215], ["O", 0.4809, 0.7464, 0.9161], ["Si", 0.9748, 0.2726, 0.702], ["N", 0.7045, 0.4204, 0.9102], ["O", 0.9078, 0.6142, 0.7282], ["Si", 0.3138, 0.9562, 0.6639], ["O", 0.7073, 0.2947, 0.8585], ["O", 0.4589, 0.0249, 0.645], ["N", 0.1764, 0.3002, 0.6421], ["O", 0.4113, 0.5555, 0.8391], ["O", 0.1544, 0.5204, 0.82], ["O", 0.6166, 0.6761, 0.6902], ["N", 0.5104, 0.024, 0.871], ["Si", 0.3449, 0.3911, 0.6572], ["Si", 0.43, 0.6748, 0.7668], ["Si", 0.0084, 0.1663, 0.6512], ["Si", 0.5515, 0.7019, 0.8262], ["Si", 0.6745, 0.1098, 0.7987], ["O", 0.2051, 0.3076, 0.8248], ["O", 0.5155, 0.8198, 0.833], ["O", 0.8615, 0.7131, 0.6393], ["Si", 0.1733, 0.9841, 0.9325], ["O", 0.2231, 0.3662, 0.9649], ["O", 0.5025, 0.3905, 0.6511], ["O", 0.4745, 0.2828, 0.8709], ["O", 0.2441, 0.255, 0.8874], ["O", 0.8754, 0.3251, 0.6879], ["Si", 0.9217, 0.9866, 0.7079], ["N", 0.2107, 0.0814, 0.845], ["O", 0.7778, 0.6363, 0.9654], ["Si", 0.8034, 0.5948, 0.9005], ["O", 0.0991, 0.1943, 0.7784], ["N", 0.4875, 0.7404, 0.732], ["O", 0.6136, 0.0357, 0.7253], ["O", 0.3043, 0.7316, 0.8721], ["Al", 0.145, 0.083, 0.7597], ["Si", 0.6898, 0.293, 0.9331], ["Si", 0.3663, 0.886, 0.7887], ["O", 0.9649, 0.661, 0.9111], ["Si", 0.341, 0.1884, 0.6961], ["Si", 0.3293, 0.7382, 0.9054], ["N", 0.749, 0.7132, 0.9144]]}, "definitions": "The barrier for holes is the channel's valence edge less the insulator's, and that for electrons is the insulator's conduction edge less the channel's. By our own rule, the glass's valence edge passes over one filled level for every 20 anions, which in oxides usually puts it 0.2 to 0.7 eV under the highest, and with nitrogen can put it further. Its conduction edge passes over up to as many empty levels that are spread over fewer than ten atoms.", "run_times": ["r²SCAN and HSE06 on the channel's crystal (4 atoms): 11 s on 16 vCPUs (Intel Xeon).", "melt, quench and vibrations of the glass with PET-MAD, 6 runs (121 atoms): 1,968 to 2,342 s each on 4 vCPUs (AMD EPYC).", "r²SCAN relaxation of the glass in the DFT code, 6 runs (121 atoms): 79 to 375 s each on 16 vCPUs (AMD EPYC, Intel Xeon).", "levels of the glass in the DFT code, once with HSE06 and twice with dielectric-dependent PBE0, 6 runs (121 atoms): 205 to 461 s each on 16 vCPUs (AMD EPYC, Intel Xeon).", "melt and quench of the insulator on the channel with PET-MAD, 10 runs (305 atoms): 994 to 2,190 s each on 16 vCPUs (AMD EPYC, Intel Xeon).", "r²SCAN relaxation of the stack in the DFT code, 10 runs (395 atoms): 376 to 1,124 s each on 16 vCPUs (AMD EPYC, Intel Xeon)."]}